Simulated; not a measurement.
{"formula": "Sc2ZrGaO", "space_group": "P4/mmm", "property": "relaxed structure and formation energy", "method": {"name": "r²SCAN", "program": "dft", "known_error": "On compounds other than oxides and halides in our tests, it missed measured formation enthalpies by 0.06 eV per atom and volumes by 1.6% on average. Its competing phases and elements may have used any of our builds. Put on one zero, their energies agreed within 0.13 meV per atom in nine of ten, but about one magnetic run in fifty ended in another state."}, "notes": ["A learned potential took the relaxation's first steps, and DFT finished it. No distortion of lower symmetry was looked for, except any that an order of spins or orbitals brings, so the crystal may be unstable against one.", "The hull is built from a list of measured and predicted phases of these elements, in the same method. Most of those were relaxed by a learned potential and then loosely by DFT, which in a few left the potential's cell as it was.", "In our tests the cohesive energies of 22 transition metals missed by 0.4 eV per atom on average, and a compound carries its elements' errors in proportion.", "The states at the Fermi level are averaged over about 0.1 eV.", "Our list of phases has no other structure of this formula, so none was compared."], "values": {"formation_energy_eV_per_atom": -1.518, "energy_above_hull_meV_per_atom": 106, "cohesive_energy_eV_per_atom": 5.4, "band_gap_eV": 0.0, "states_at_fermi_level_per_eV_per_atom": 0.67, "unenhanced_sommerfeld_coefficient_mJ_per_K2_per_mol_of_atoms": 1.58, "density_g_per_cm3": 5.34, "volume_Å3_per_atom": 16.6, "magnetic_order": "none", "dimensions_of_bonding": 3, "is_polar": false, "nearest_neighbours_Å": {"Sc–O": 2.14, "Zr–O": 2.28, "Zr–Ga": 3.02}, "neighbours": {"Sc": "2 O at 2.14 Å (180° apart), 4 Sc at 3.02 Å, 4 Zr at 3.12 Å and 4 Ga at 3.12 Å", "Zr": "2 O at 2.28 Å (180° apart), 4 Ga at 3.02 Å and 8 Sc at 3.12 Å", "Ga": "4 Zr at 3.02 Å and 8 Sc at 3.12 Å [cuboctahedron]", "O": "4 Sc at 2.14 Å and 2 Zr at 2.28 Å [OSc₄Zr₂ octahedron]"}, "lowest_mixture_of_other_formulas": [{"formula": "Sc3GaO", "space_group": "Pm-3m", "share_of_atoms": 0.565, "formation_energy_eV_per_atom": -1.639, "structure_is_from": "OQMD"}, {"formula": "Zr2Ga", "space_group": "I4/mcm", "share_of_atoms": 0.261, "formation_energy_eV_per_atom": -0.53, "structure_is_from": "the Materials Project"}, {"formula": "Sc2O3", "space_group": "Ia-3", "share_of_atoms": 0.145, "formation_energy_eV_per_atom": -3.857, "structure_is_from": "the Materials Project"}, {"formula": "ScZr8", "space_group": "P6/mmm", "share_of_atoms": 0.029, "formation_energy_eV_per_atom": -0.02, "structure_is_by_analogy": true}], "energy_above_that_mixture_meV_per_atom": 106}, "structure": {"cell": {"a": 4.271, "c": 4.551}, "sites": [["Sc", "2e", 0, 0.5, 0.5], ["Zr", "1a", 0, 0, 0], ["Ga", "1c", 0.5, 0.5, 0], ["O", "1b", 0, 0, 0.5]], "relaxed_in": "r²SCAN", "before_relaxation": {"source": "a calculated one from the Alexandria database", "space_group": "P4/mmm", "cell": {"a": 4.301, "c": 4.574}, "sites": [["Sc", "2e", 0, 0.5, 0.5], ["Zr", "1a", 0, 0, 0], ["Ga", "1c", 0.5, 0.5, 0], ["O", "1b", 0, 0, 0.5]]}}, "notes_on_the_results": {"notes": ["The formation energy is relative to hcp Sc (ferromagnetic in r²SCAN, unlike the real metal; the moments lower that metal by about 40 meV per Sc atom), ω-Zr (lower in r²SCAN than its usual form), α-Ga and O₂ molecules.", "No lower state came from starting with parallel or opposed spins."]}, "run_times": {"relaxation_and_ground_state": ["The learned potential PET-MAD, first guess at the structure, which DFT may not use (5 atoms): 19 s on 4 vCPUs (AMD EPYC).", "r²SCAN single point, 14 runs: from 4 s (5 atoms, 384 k-points, light settings) to 20 s (10 atoms, 192 k-points, spin-polarised, light settings) on 4 vCPUs, summing to 2.8 min.", "r²SCAN relaxation, 2 runs (5 atoms, 4 steps): 7 s (432 k-points) and 11 s (1,008 k-points) on 4 vCPUs (AMD EPYC).", "r²SCAN single point with band energies (5 atoms, 588 k-points, bands at 249 k-points): 9 s on 4 vCPUs (AMD EPYC).", "Together these used 14 vCPU-minutes."]}}